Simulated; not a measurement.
{"material": "amorphous Ta₀.₈Ba₀.₂O₂.₂ on 4H-SiC", "family": "amorphous insulators on GaN and silicon carbide", "design": {"channel": "4H-SiC", "host": "Ta", "guest": "Ba", "share": 0.2, "nitrogen": 0}, "what": "one cell of amorphous Ta₀.₈Ba₀.₂O₂.₂", "formula": "Ba6Ta24O66", "method": "Quenched from the melt with the learned potential PET-MAD, which also gave the vibrations, and relaxed with its cell in r²SCAN (our DFT code). The gap with vibrations is from one snapshot, so its difference from the gap at rest is noisy. A gap is at Γ. It passes over one filled level for every 20 anions, and up to as many empty ones that are spread over fewer than ten atoms. The optical permittivity is from r²SCAN in VASP.", "check_against_measurements": {"summary": "Barriers for holes were compared with 18 photoemission values from three groups, mostly of simple oxides on GaN. A change of insulator within one group's values was 0.63 eV off, against 1.03 eV for predicting no change, but among the metal oxides alone it was hardly better than predicting no change. Barriers for electrons failed the same check (1.6 eV off, no better than no change), and oxynitrides, the interface's own dipole and the other properties are unchecked.", "properties": {"barrier for holes": {"bar": "missed, with an error in a change of 0.63 eV, where 0.5 was allowed and predicting no change gives 1.03", "least_change_taken_as_resolved": "0.65 eV"}}, "failed": {"barrier for electrons": "an error in a change of 1.63 eV, against a bar of 0.50 and 1.60 for predicting no change"}}, "known_limit": "Against 12 measured cases on GaN and SiC, ten of this method's conduction edges were within about 0.8 eV, as often high as low. MgO's was about 3 eV too low, and that of an oxide of Al and Ti 1.5 eV too high. So a change in the barrier for electrons between insulators was no better than predicting none.", "caveats": ["By our own rule, a cell is partly crystallised if its cations' strongest Bragg peak is over half a perfect crystal's. Glassy ones have 0.15 to 0.4 of it, and some lie between.", "The hybrid's gaps of these glasses can miss those of real films by about 2 eV either way. Silica's is 9.9 eV against a measured 8.9 (Afanas'ev and Stesmans, 2000), and MgO's barriers on GaN are 2.3 eV for holes and 0.1 for electrons, against a measured 1.2 and 2.8 (Supardan and colleagues, 2019)."], "quench_ps": 13.8, "partly_crystallised": false, "density_g_cm3": 6.443, "optical_permittivity_zz": 3.624, "gap_ev": {"r2scan": 4.07, "hse06": 5.135, "dielectric_dependent_pbe0": 6.146, "dielectric_dependent_pbe0_with_vibrations": 5.864}, "cations": {"Ba": {"anions_around": 7.333, "median_bond_angstrom": 2.778}, "Ta": {"anions_around": 5.792, "median_bond_angstrom": 1.972}}, "largest_force_left_ev_angstrom": 0.049, "structure_from_learned_potential": {"lattice_angstrom": [[11.668, 0.0, 0.0], [0.0, 11.668, 0.0], [0.0, 0.0, 11.668]], "sites_fractional": [["O", 0.8783, 0.5882, 0.9656], ["Ta", 0.9019, 0.2151, 0.6451], ["O", 0.0239, 0.2037, 0.5629], ["O", 0.2185, 0.5416, 0.098], ["Ta", 0.9332, 0.6116, 0.4473], ["Ta", 0.1858, 0.6234, 0.9599], ["O", 0.389, 0.8307, 0.8124], ["O", 0.9024, 0.3605, 0.0024], ["O", 0.0624, 0.7191, 0.9645], ["O", 0.0241, 0.711, 0.5578], ["Ta", 0.4367, 0.6925, 0.8895], ["O", 0.9442, 0.0192, 0.2758], ["Ta", 0.4828, 0.4641, 0.544], ["O", 0.6459, 0.0078, 0.9565], ["O", 0.048, 0.1905, 0.1443], ["Ta", 0.9322, 0.4608, 0.8763], ["Ta", 0.8821, 0.7205, 0.8588], ["O", 0.9649, 0.8423, 0.7879], ["Ta", 0.4295, 0.941, 0.49], ["O", 0.3332, 0.7972, 0.4829], ["O", 0.5532, 0.5591, 0.3848], ["Ba", 0.6581, 0.1988, 0.3963], ["O", 0.5669, 0.02, 0.5365], ["O", 0.5552, 0.771, 0.9714], ["O", 0.8152, 0.1552, 0.0119], ["O", 0.6374, 0.3174, 0.0321], ["O", 0.343, 0.5436, 0.4659], ["O", 0.9603, 0.4905, 0.5547], ["O", 0.4355, 0.5415, 0.9744], ["O", 0.7249, 0.9827, 0.7464], ["Ba", 0.3269, 0.9088, 0.1711], ["O", 0.5388, 0.6269, 0.7851], ["O", 0.5036, 0.1715, 0.215], ["O", 0.9143, 0.1104, 0.7891], ["O", 0.5552, 0.582, 0.1564], ["O", 0.502, 0.654, 0.567], ["O", 0.2113, 0.9652, 0.8964], ["O", 0.6454, 0.8154, 0.5997], ["O", 0.7872, 0.624, 0.5845], ["Ta", 0.4186, 0.6789, 0.4176], ["Ta", 0.8191, 0.4687, 0.647], ["Ba", 0.5417, 0.3859, 0.8327], ["O", 0.182, 0.7892, 0.6891], ["O", 0.5538, 0.8803, 0.1675], ["O", 0.108, 0.9942, 0.7093], ["Ta", 0.5001, 0.3006, 0.1343], ["O", 0.876, 0.8928, 0.5813], ["Ta", 0.9256, 0.1026, 0.1349], ["Ta", 0.7239, 0.9632, 0.5841], ["O", 0.9445, 0.5936, 0.7622], ["O", 0.5273, 0.8244, 0.3902], ["O", 0.8242, 0.2244, 0.2162], ["O", 0.3931, 0.4307, 0.6673], ["O", 0.8044, 0.8031, 0.9869], ["O", 0.3445, 0.9836, 0.6287], ["Ta", 0.7579, 0.0977, 0.8632], ["Ba", 0.1805, 0.5446, 0.6357], ["O", 0.9435, 0.3579, 0.7388], ["O", 0.796, 0.1108, 0.5684], ["O", 0.3917, 0.4193, 0.1905], ["Ba", 0.1952, 0.3195, 0.0492], ["O", 0.9152, 0.7729, 0.3637], ["O", 0.2805, 0.6285, 0.8287], ["O", 0.1197, 0.8499, 0.2472], ["O", 0.0982, 0.4862, 0.9054], ["O", 0.7291, 0.9466, 0.4061], ["Ta", 0.2631, 0.911, 0.7471], ["O", 0.7715, 0.461, 0.8047], ["O", 0.4094, 0.2706, 0.0097], ["O", 0.7982, 0.5439, 0.3749], ["O", 0.7955, 0.4885, 0.1558], ["O", 0.7957, 0.3285, 0.5725], ["O", 0.5095, 0.3293, 0.4769], ["Ta", 0.6431, 0.6674, 0.6568], ["O", 0.6922, 0.2175, 0.8003], ["Ta", 0.6651, 0.8744, 0.0363], ["O", 0.985, 0.0077, 0.0085], ["Ta", 0.778, 0.3358, 0.1093], ["O", 0.1183, 0.1856, 0.8887], ["O", 0.3238, 0.7177, 0.0295], ["O", 0.6345, 0.4861, 0.6261], ["O", 0.0876, 0.9304, 0.4898], ["Ta", 0.6695, 0.5368, 0.2723], ["Ta", 0.6651, 0.8554, 0.2909], ["Ta", 0.0256, 0.8562, 0.6286], ["Ta", 0.0157, 0.8967, 0.3508], ["O", 0.712, 0.708, 0.2556], ["Ba", 0.944, 0.6695, 0.1598], ["O", 0.3722, 0.6821, 0.2584], ["O", 0.3717, 0.0154, 0.3724], ["O", 0.6379, 0.3739, 0.2423], ["O", 0.0369, 0.5722, 0.3435], ["Ta", 0.0653, 0.046, 0.8688], ["O", 0.7432, 0.7176, 0.785], ["Ta", 0.3944, 0.5723, 0.1325], ["O", 0.7584, 0.926, 0.1691]]}, "structure_after_r2scan": {"lattice_angstrom": [[11.076, 0.081, -0.054], [0.081, 12.189, -0.198], [-0.054, -0.198, 11.884]], "sites_fractional": [["O", 0.8762, 0.5856, 0.9586], ["Ta", 0.9032, 0.2212, 0.6499], ["O", 0.0301, 0.1983, 0.5705], ["O", 0.2049, 0.5521, 0.0964], ["Ta", 0.9268, 0.6167, 0.4494], ["Ta", 0.1911, 0.6219, 0.9532], ["O", 0.3999, 0.8341, 0.8176], ["O", 0.9234, 0.3703, 0.9985], ["O", 0.0617, 0.715, 0.9583], ["O", 0.0196, 0.7126, 0.5581], ["Ta", 0.4398, 0.705, 0.8973], ["O", 0.9362, 0.0388, 0.2655], ["Ta", 0.4804, 0.4629, 0.5365], ["O", 0.6837, 0.0007, 0.9881], ["O", 0.0915, 0.1763, 0.1416], ["Ta", 0.9329, 0.4631, 0.8721], ["Ta", 0.8924, 0.7166, 0.8572], ["O", 0.9753, 0.8279, 0.7823], ["Ta", 0.4372, 0.9244, 0.4868], ["O", 0.3287, 0.7927, 0.4696], ["O", 0.5447, 0.5499, 0.3771], ["Ba", 0.6553, 0.1909, 0.3851], ["O", 0.5729, 0.0184, 0.5198], ["O", 0.5665, 0.7755, 0.9858], ["O", 0.8236, 0.1804, 0.0177], ["O", 0.6463, 0.3374, 0.0285], ["O", 0.3294, 0.5453, 0.4632], ["O", 0.955, 0.4971, 0.5514], ["O", 0.4126, 0.5498, 0.9668], ["O", 0.7083, 0.9968, 0.7592], ["Ba", 0.2967, 0.8837, 0.1954], ["O", 0.5376, 0.634, 0.7874], ["O", 0.5061, 0.1888, 0.1982], ["O", 0.9097, 0.1227, 0.7911], ["O", 0.5549, 0.5474, 0.1418], ["O", 0.5002, 0.6477, 0.5615], ["O", 0.2171, 0.9705, 0.8886], ["O", 0.6115, 0.8322, 0.6197], ["O", 0.7733, 0.6282, 0.5872], ["Ta", 0.4121, 0.6671, 0.4155], ["Ta", 0.8116, 0.4703, 0.6425], ["Ba", 0.5349, 0.3963, 0.8303], ["O", 0.1922, 0.7955, 0.6741], ["O", 0.5826, 0.8847, 0.1912], ["O", 0.1047, 0.9898, 0.7048], ["Ta", 0.5028, 0.3148, 0.1265], ["O", 0.8543, 0.8794, 0.605], ["Ta", 0.9458, 0.1201, 0.1338], ["Ta", 0.7176, 0.9721, 0.6038], ["O", 0.9433, 0.5886, 0.7581], ["O", 0.5426, 0.8063, 0.3999], ["O", 0.8581, 0.2441, 0.2136], ["O", 0.3859, 0.4343, 0.6565], ["O", 0.8221, 0.7952, 0.9882], ["O", 0.3574, 0.972, 0.627], ["Ta", 0.7589, 0.1036, 0.8797], ["Ba", 0.1742, 0.5463, 0.6434], ["O", 0.9512, 0.3609, 0.7349], ["O", 0.7927, 0.109, 0.5819], ["O", 0.3752, 0.4199, 0.1819], ["Ba", 0.1914, 0.33, 0.0395], ["O", 0.8661, 0.7603, 0.3722], ["O", 0.2809, 0.6505, 0.8233], ["O", 0.0676, 0.8437, 0.2548], ["O", 0.1106, 0.4905, 0.8892], ["O", 0.7592, 0.9411, 0.4027], ["Ta", 0.2716, 0.91, 0.7431], ["O", 0.7685, 0.4587, 0.7995], ["O", 0.4147, 0.2884, 0.9969], ["O", 0.7935, 0.5331, 0.3835], ["O", 0.8122, 0.4881, 0.1602], ["O", 0.7965, 0.3277, 0.5735], ["O", 0.51, 0.3332, 0.467], ["Ta", 0.6345, 0.6875, 0.6612], ["O", 0.669, 0.2101, 0.8289], ["Ta", 0.6875, 0.8673, 0.0563], ["O", 0.9799, 0.0251, 0.9949], ["Ta", 0.7939, 0.3423, 0.1069], ["O", 0.1314, 0.1871, 0.8791], ["O", 0.3233, 0.7229, 0.0326], ["O", 0.6316, 0.4808, 0.623], ["O", 0.0362, 0.9264, 0.4785], ["Ta", 0.6733, 0.5256, 0.2705], ["Ta", 0.6873, 0.8271, 0.3083], ["Ta", 0.0229, 0.8542, 0.6252], ["Ta", 0.95, 0.9029, 0.3442], ["O", 0.6967, 0.6817, 0.2436], ["Ba", 0.9481, 0.6676, 0.1582], ["O", 0.3728, 0.6744, 0.2552], ["O", 0.3737, 0.9944, 0.373], ["O", 0.6516, 0.3671, 0.2387], ["O", 0.039, 0.5885, 0.3478], ["Ta", 0.071, 0.0552, 0.8622], ["O", 0.7445, 0.7288, 0.7853], ["Ta", 0.3878, 0.5668, 0.1296], ["O", 0.8042, 0.8703, 0.1893]]}, "run_times": ["r²SCAN and HSE06 on the channel's crystal in our DFT code (8 atoms): 8 s on 16 vCPUs (Intel Xeon).", "melt, quench and vibrations of the glass with PET-MAD, 6 runs (96 atoms): 2,279 to 2,693 s each on 4 vCPUs (AMD EPYC).", "r²SCAN relaxation of the glass in our DFT code, 6 runs (96 atoms): 522 to 779 s each on 16 vCPUs (AMD EPYC, Intel Xeon).", "levels of the glass in our DFT code, once with HSE06 and twice with dielectric-dependent PBE0, 6 runs (96 atoms): 203 to 395 s each on 16 vCPUs (AMD EPYC).", "melt and quench of the insulator on the channel with PET-MAD, 10 runs (276 atoms): 1,232 to 2,507 s each on 16 vCPUs (AMD EPYC).", "r²SCAN relaxation of the stack in our DFT code, 10 runs (372 atoms): 193 to 545 s each on 16 vCPUs (AMD EPYC, Intel Xeon)."]}